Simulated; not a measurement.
{"formula": "MnIrGe2", "space_group": "C2/m", "property": "electric field gradients and quadrupole couplings", "method": {"name": "r²SCAN", "program": "dft", "known_error": "These runs use the DFT code's usual PAW data, as the ground state did."}, "notes": ["The gradients are for atoms at rest. Vzz is the tensor's principal value of largest size. A coupling is the size of eQVzz/h, for the isotope's tabulated quadrupole moment Q (Stone, IAEA, INDC(NDS)-0833, 2021). A site's number counts its element's sites in the structure's order.", "Spin–orbit coupling is left out, which can move the gradients at and beside Ir. In our tests it moved some heavy elements' by next to nothing, and Bi's in Bi₂Se₃ by over half.", "The gradients are those of the magnetic state, whose order, uneven filling of the orbitals or slight distortion can give a site a gradient or an asymmetry that the structure's symmetry forbids. Where it makes a site's atoms differ, the largest is given. An NQR line leaves out the hyperfine field of that order, which would split it.", "The remaining notes are on the crystal's structure and ground state.", "r²SCAN can give a metal moments that are too large, or that the real one lacks, and can choose the wrong order."], "caution": "Some of these results are doubtful; see the notes after them.", "structure": {"cell": {"a": 12.227, "b": 4.016, "c": 5.138, "beta": 98.54}, "sites": [["Mn", "2a", 0, 0, 0], ["Mn", "2c", 0, 0, 0.5], ["Ir", "4i", 0.1899, 0, 0.3132], ["Ge", "4i", 0.1909, 0, 0.8124], ["Ge", "4i", 0.4404, 0, 0.7322]], "relaxed_in": "r²SCAN", "starting_structure": "a calculated one from the Alexandria database"}, "values": {"sites": {"Mn1": {"Vzz_1e21_V_per_m2": -4.16, "asymmetry": 0.17, "isotope": "55Mn", "quadrupole_coupling_size_MHz": 33.2, "highest_NQR_line_MHz": 9.89}, "Mn2": {"Vzz_1e21_V_per_m2": -4.19, "asymmetry": 0.49, "isotope": "55Mn", "quadrupole_coupling_size_MHz": 33.4, "highest_NQR_line_MHz": 9.6}, "Ir": {"Vzz_1e21_V_per_m2": 9.48, "asymmetry": 0.99, "isotope": "191Ir", "quadrupole_coupling_size_MHz": 187, "highest_NQR_line_MHz": 108}, "Ge1": {"Vzz_1e21_V_per_m2": -8.18, "asymmetry": 0.26, "isotope": "73Ge", "quadrupole_coupling_size_MHz": 38.8, "highest_NQR_line_MHz": 6.42}, "Ge2": {"Vzz_1e21_V_per_m2": -14.8, "asymmetry": 0.26, "isotope": "73Ge", "quadrupole_coupling_size_MHz": 70.4, "highest_NQR_line_MHz": 11.7}}}, "ground_state": {"method": "r²SCAN", "program": "dft", "energy_above_hull_meV_per_atom": 127, "magnetic_order": "antiferromagnetic"}, "notes_on_the_results": {"notes": ["By Löwdin's projections in the DFT code, Ir's d orbitals hold 8.06 electrons, and dxy + dx²−y² − (dxz + dyz)/2 − dz² is +0.05, with z along the axis of Vzz. These counts move charge from anions to cations, so they compare only between sites with like neighbours, and to about 0.03 electron. A positive imbalance makes Vzz more positive, but uneven p orbitals, which aren't counted, often outweigh it.", "The gradient at Ir is less sure than the known error says.", "At Mn1, Mn2, Ge1 and Ge2, a coarser mesh of k-points may change the gradient by up to a quarter, or by 0.04 × 10²¹ V/m² where it is small.", "Where the asymmetry is near 1, Vzz's sign and axis say little."]}, "run_times": {"this_property": ["r²SCAN single point with electric field gradients (16 atoms, 840 k-points, spin-polarised): 2.6 min on 16 vCPUs (Intel Xeon).", "r²SCAN single point with electric field gradients on a coarser k-mesh as a check (16 atoms, 384 k-points, spin-polarised): 10 min on 16 vCPUs (Intel Xeon).", "r²SCAN single point (16 atoms, 384 k-points, spin-polarised): 1.8 min on 16 vCPUs (AMD EPYC).", "Together these used 3.9 vCPU-hours."]}}